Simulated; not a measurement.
{"formula": "Pd5GaSi", "space_group": "P4/mmm", "property": "plasma frequency and Fermi velocity", "method": {"name": "r²SCAN", "program": "The DFT code and BoltzTraP2 26.3.1", "known_error": "In our tests on 28 metals, its plasma frequencies missed the measured ones by 13% in the median and were mostly too high, most of all in the magnets Fe and FeSn, at 1.7 and 2.6 times the measured."}, "notes": ["BoltzTraP2 interpolated the bands from 450 irreducible k-points. The sums over the Fermi surface are at 300 K, without spin–orbit coupling. The plasma frequency is Drude's, unscreened. All electrons are taken to have one mean free path λ, which isn't calculated. Correlations that make electrons heavier are left out."], "structure": {"cell": {"a": 3.936, "c": 6.736}, "sites": [["Pd", "1a", 0, 0, 0], ["Pd", "4i", 0, 0.5, 0.2878], ["Ga", "1c", 0.5, 0.5, 0], ["Si", "1b", 0, 0, 0.5]], "relaxed_in": "r²SCAN", "starting_structure": "a calculated one from the Alexandria database"}, "values": {"plasma_frequency_eV": 5.25, "rms_fermi_velocity_1e5_m_per_s": 7.42, "resistivity_times_mean_free_path_1e-16_ohm_m2": 14.0, "lowest_plasma_frequency_eV": 5.07, "highest_plasma_frequency_eV": 5.6, "resistivity_times_mean_free_path_along_best_axis_1e-16_ohm_m2": 11.7, "resistivity_times_mean_free_path_along_worst_axis_1e-16_ohm_m2": 15.4}, "ground_state": {"method": "r²SCAN", "program": "dft", "energy_above_hull_meV_per_atom": 35, "magnetic_order": "none"}, "notes_on_the_results": {"notes": ["The plasma frequency is 5.07 eV in the ab plane and 5.60 along c, with a root mean square of 5.25. On their own k-mesh, these sums have 0.29 states per eV and atom at the Fermi level.", "The resistivity times λ is 15.4 × 10⁻¹⁶ Ω m² in the ab plane and 11.7 along c, with a harmonic mean of 14.0."]}, "run_times": {"this_property": ["r²SCAN single point with band energies, 2 runs (7 atoms, 392 k-points): 12 s (bands at 84 k-points) and 14 s (bands at 192 k-points) on 4 vCPUs (AMD EPYC).", "r²SCAN single point with band energies, 3 runs (7 atoms, 392 k-points): from 9 s (bands at 450 k-points) to 10 s (bands at 320 k-points) on 16 vCPUs (AMD EPYC), summing to 29 s.", "BoltzTraP2, band interpolation and Boltzmann transport, 3 runs (7 atoms, 6 bands): from 11 s (84 irreducible k-points) to 13 s (192 irreducible k-points) on 4 vCPUs (AMD EPYC), summing to 36 s.", "Together these used 12 vCPU-minutes."]}}